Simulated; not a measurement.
{"formula": "K2GeTeS2", "space_group": "C2/m", "property": "band gap", "method": {"name": "HSE06, without phonons or spin–orbit coupling, but for the values that name the coupling", "program": "dft", "known_error": "In our tests on 150 semiconductors to which it gave 1 to 4 eV, HSE06 missed the measured gap by 0.3 eV on average, and was up to about 1 eV too narrow in ionic ones."}, "notes": ["HSE06's band edges were sought on its k-mesh, at points where the ground state's bands lie at or near their edges, and where its own levels pointed to a narrower gap. So a place that symmetry doesn't fix is usually taken from those bands, and is only rough.", "The change that spin–orbit coupling makes to the gap is from HSE06 made self-consistent with it.", "Coordinates of k are in the reciprocal axes of the conventional cell."], "values": {"band_gap_eV": 2.17, "gap_type": "indirect", "valence_top_at": "zone-boundary point k = (1, 0, 0)", "conduction_bottom_at": "zone-boundary point k = (1, 0, −0.5)", "least_direct_gap_eV": 2.43, "least_direct_gap_at": "near k = (0.99, 0, −0.4)", "band_gap_with_spin_orbit_eV": 2.12, "least_direct_gap_with_spin_orbit_eV": 2.29}, "structure": {"cell": {"a": 13.405, "b": 6.881, "c": 9.85, "beta": 126.06}, "sites": [["K", "4i", 0.0746, 0, 0.3688], ["K", "4i", 0.2727, 0, 0.145], ["Ge", "4i", 0.3795, 0, 0.817], ["Te", "4i", 0.3981, 0, 0.5766], ["S", "4g", 0, 0.2533, 0], ["S", "4i", 0.2018, 0, 0.7738]], "relaxed_in": "r²SCAN+rVV10", "starting_structure": "a calculated one, made by putting other elements into a structure from the Materials Project or the Crystallography Open Database and relaxing it with the learned potential PET-OMat"}, "ground_state": {"method": "r²SCAN+rVV10", "program": "dft", "energy_above_hull_meV_per_atom": 14, "band_gap_eV": 1.57, "band_gap_with_spin_orbit_eV": 1.53, "magnetic_order": "none"}, "run_times": {"this_property": ["HSE06 single point with band energies (12 atoms, 30 k-points, bands at 5 k-points): 14 s on 16 vCPUs (AMD EPYC).", "HSE06 single point with band energies (12 atoms, 12 k-points, bands at 2 k-points): 31 s on 16 vCPUs (Intel Xeon).", "HSE06+SOC single point with band energies (12 atoms, 12 k-points, bands at 2 k-points): 2.8 min on 16 vCPUs (Intel Xeon).", "Together these used 57 vCPU-minutes."]}}